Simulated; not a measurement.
{"material": "amorphous Si₉₀Zr₁₀ oxide", "nominal_atomic_percent": {"O": 66.67, "Si": 30.0, "Zr": 3.33}, "how_its_cells_were_made": "The learned potential PET-MAD-S 1.6 cooled 6 melts of about 100 atoms (starting temperature 4300 to 4500 K) at 95 to 99 K/ps, with its pressure corrected to DFT's, to 45% of their starting temperature, and then to 300 K in a few ps. VASP, in r²SCAN+rVV10 without spin, then relaxed each glass's atoms and volume at 0 K. Springs kept the hot anions from pairing. So fast a quench leaves more disorder than a real glass has, and the composition may really crystallise or unmix.", "cell": "Number 5 of 6. One cell's values scatter about the glass's.", "atoms_in_the_cell": {"O": 68, "Si": 30, "Zr": 4}, "structure": {"method": "A learned potential's quench, last relaxed in r²SCAN+rVV10 by our DFT code.", "cubic_cell_side_angstrom": 11.339, "positions_angstrom": {"O": [[3.49, 9.3, 7.6], [9.65, 2.49, 1.11], [0.48, 2.23, 11.1], [10.31, 4.11, 6.82], [7.88, 7.76, 10.79], [9.5, 2.1, 8.43], [3.83, 11.12, 4.74], [1.13, 9.61, 9.48], [7.17, 3.71, 7.86], [4.42, 9.45, 1.58], [0.44, 10.22, 7.26], [6.27, 1.22, 8.78], [3.76, 6.78, 1.85], [7.6, 2.72, 2.73], [8.29, 5.46, 0.57], [4.78, 0.68, 0.47], [4.37, 7.64, 9.13], [6.97, 5.74, 9.51], [10.17, 8.14, 9.62], [6.52, 10.1, 0.06], [5.2, 7.68, 5.92], [8.11, 2.04, 5.18], [5.79, 0.28, 6.47], [10.23, 0.18, 5.61], [2.71, 2.37, 1.08], [6.18, 9.87, 4.64], [7.71, 7.93, 5.28], [5.55, 7.8, 3.38], [4.65, 4.23, 1.08], [9.29, 4.68, 9.05], [0.64, 3.26, 2.23], [3.56, 5.57, 8.15], [5.9, 9.89, 8.47], [9.52, 0.96, 3.25], [2.1, 1.36, 3.4], [3.58, 2.3, 5.36], [4.09, 9.96, 10.34], [5.61, 3.36, 9.99], [10.39, 11.13, 9.17], [7.86, 0.48, 1.42], [8.14, 11.18, 7.76], [3.32, 5.85, 10.86], [3.77, 4.83, 5.7], [0.37, 3.51, 8.92], [5.81, 6.49, 0.36], [0.41, 4.96, 4.68], [0.43, 7.33, 3.66], [3.14, 3.77, 3.31], [10.12, 5.52, 2.59], [10.73, 2.58, 4.82], [9.56, 6.27, 4.92], [9.18, 9.8, 0.22], [10.07, 7.88, 6.86], [8.06, 6.12, 7.13], [4.77, 2.8, 7.53], [8.25, 0.55, 10.28], [1.55, 0.6, 5.8], [1.87, 7.68, 5.88], [2.8, 2.96, 9.65], [6.0, 1.03, 3.96], [2.89, 8.48, 3.57], [0.73, 9.72, 4.65], [1.77, 7.05, 8.86], [10.16, 7.3, 0.7], [5.74, 3.55, 4.42], [1.36, 0.99, 8.91], [1.41, 3.32, 6.44], [10.82, 4.67, 0.29]], "Si": [[0.59, 10.92, 8.8], [6.21, 8.27, 4.8], [9.38, 8.29, 11.01], [2.15, 2.73, 2.51], [3.19, 6.51, 9.44], [11.09, 3.17, 0.87], [6.0, 2.8, 8.56], [0.07, 3.75, 5.68], [10.2, 3.56, 8.33], [0.36, 10.85, 5.74], [8.67, 1.68, 2.08], [2.76, 0.99, 4.81], [1.5, 8.3, 4.4], [4.45, 9.31, 8.91], [7.94, 10.86, 0.14], [4.17, 8.17, 2.57], [4.94, 10.42, 0.34], [9.6, 1.45, 4.78], [9.05, 0.61, 8.88], [6.52, 11.27, 7.85], [7.24, 6.31, 11.0], [10.81, 6.05, 3.94], [4.42, 5.78, 0.76], [1.27, 2.41, 9.71], [6.86, 2.39, 4.13], [9.83, 5.74, 1.02], [5.44, 11.23, 4.95], [7.87, 5.09, 8.35], [8.87, 7.1, 6.11], [4.11, 3.69, 4.61]], "Zr": [[4.29, 2.58, 11.29], [0.2, 8.21, 8.27], [3.57, 7.4, 6.87], [3.12, 3.73, 7.35]]}}, "density": {"method": "The volume that VASP's r²SCAN+rVV10 gave after the learned potential's quench.", "known_error": "It was 4% from the measured density (root mean square) in 45 oxide glasses and dense films.", "g_per_cm3": 2.61}, "thermal_conductivity": {"method": "Calculated by the harmonic theory of Allen and Feldman, in r²SCAN+rVV10 without spin, by our plane-wave PAW DFT code. That relaxed the cell's atoms again at its volume, to 0.003 eV/Å, and found its force constants by perturbation theory, at 500 eV and Γ. They were interpolated to 4×4×4 wavevectors, with the long-ranged forces of the Born charges. A mode's diffusivity sums its couplings to the others by the heat flux, and we gave that sum's delta function a Gaussian's standard deviation of 1.4 meV, which is four spacings of the lower half of the modes. The modes have Bose–Einstein statistics, and the structure is frozen at every temperature. Anharmonicity, the long free paths of sound waves, any electrons' heat and a film's interfaces are left out.", "known_error": "It usually reads low, and it failed its check on films. For about 55 bulk oxide glasses at room temperature, it gave a median 0.8 of the measured value, and 0.65 to 1.1 for eight in ten. About a quarter of those were measured as diffusivities, which we multiplied by our own heat capacities. For 19 oxide and nitride films the median was 0.8 too, but that range was 0.5 to 1.6, and it predicted the changes between one laboratory's films no better than assuming none. In–Zn and In–Ga–Zn oxides read 0.45 to 0.75, and no oxide of Hf or Zr could be checked. Other temperatures are nearly unchecked, and the cold values can be much lower still, as Si₃N₄'s was at 100 K.", "cautions": ["Some of these results are doubtful; see the notes after them."], "at_300_k_w_per_m_k": 0.924, "along_x_y_and_z_at_300_k_w_per_m_k": [0.977, 0.841, 0.955], "by_temperature_w_per_m_k": {"100 K": 0.488, "150 K": 0.658, "200 K": 0.775, "250 K": 0.86, "300 K": 0.924, "400 K": 1.01, "500 K": 1.07, "600 K": 1.11}, "notes_on_the_results": {"cautions": ["In this cell, some interpolated modes away from Γ are imaginary, and are left out."]}}, "dielectric_response": {"method": "Perturbation theory in r²SCAN+rVV10 by our DFT code, on a shifted 2×2×2 mesh, with the ions' part from the harmonic modes at Γ. One soft mode can dominate that part in a cell.", "known_error": "These weren't themselves checked against measurements. In 356 oxide cells both constants were a median 2% above those of a method in VASP, whose static constant erred by about 25% against measured oxides. That one was 1.6 to 1.8 times too high for five of nine films with much La or Zr, and only 0.4 to 0.6 of the four highest measured constants, those of Nb₂O₅, SrTa₂O₆, LaLuO₃ and a bismuth borate.", "electronic_dielectric_constant": 2.41, "static_dielectric_constant": 5.74, "mean_born_charges_e": {"O": -1.71, "Si": 3.32, "Zr": 4.27}}, "run_times": ["r²SCAN+rVV10 relaxation, perturbation theory with a field and Allen–Feldman sums in our DFT code (102 atoms): 494 s on 16 vCPUs (AMD EPYC)."]}